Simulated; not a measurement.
{"formula": "PtS2", "space_group": "R-3m", "property": "point defect", "of": {"defect": "S vacancy"}, "method": {"name": "r²SCAN+rVV10 supercell at one k-point, searched from several starting structures in PBEsol, corrected for its size, and set against HSE06's band edges", "program": "VASP 6.6.1, with our DFT code for the band edges and the permittivity, and pydefect 0.10.1 for the correction", "known_error": "Seven anion vacancies' levels were 0.6 eV from measured ones on average; formation energies were 0.5 eV off for Schottky and Frenkel pairs, nearly all in halides, and a like calculation of neutral oxygen vacancies was 0.8 eV off."}, "notes": ["Charges from +2 to −4 were calculated, in a supercell of 48 atoms whose images lie 10.2 Å apart. There, at one mean-value k-point, away from Γ, VASP relaxed 19 defect structures with PBEsol, and then, with r²SCAN+rVV10, the best at each charge that the defect held. A relaxation stops, often at its first step in the second functional, once it is predicted to gain under 4 meV more in the first or 8 meV in the second, and that gain is counted. One that runs out of steps may have up to 50 meV left. The size correction (after Kumagai and Oba) uses a static permittivity of 4.1 to 13.3 by axis.", "The remaining notes are on the crystal's structure and ground state.", "The gap in r²SCAN+rVV10 is typically 20 to 30% too narrow, by our tests."], "caution": "Some of these results are doubtful; see the notes after them.", "values": {"host_band_gap_eV": 2.07, "stable_charges": [1, 0, -1, -2], "further_charges_may_be_stable": true, "transition_levels": [{"charges": "+1/0", "above_valence_band_eV": null, "below_conduction_band_eV": null}, {"charges": "0/-1", "above_valence_band_eV": 1.59, "below_conduction_band_eV": 0.48}, {"charges": "-1/-2", "above_valence_band_eV": 2.0, "below_conduction_band_eV": 0.07}], "formation_energy_with_fermi_level_at_valence_band_top_eV": {"+1": null, "0": 1.92, "-1": 3.51, "-2": 5.52, "-3": 8.0, "-4": 10.57}, "formation_energy_with_fermi_level_in_mid_gap_eV": 1.92, "growth_for_these_energies": {"favours_the_defect": "most", "chemical_potentials_from_elements_at_0_K_eV": {"S": -0.18}, "in_equilibrium_with": ["solid PtS from the Materials Project"]}, "opposite_growth": {"chemical_potentials_from_elements_at_0_K_eV": {"S": 0.0}, "in_equilibrium_with": ["elemental S"], "adds_to_formation_energy_eV": 0.18}, "unpaired_electrons": {"+1": 1, "0": 0, "-1": 1, "-2": null}}, "structure": {"cell": {"a": 3.523, "c": 18.561}, "sites": [["Pt", "3a", 0, 0, 0], ["S", "6c", 0, 0, 0.4005]], "relaxed_in": "r²SCAN+rVV10", "starting_structure": "a calculated one from the Alexandria database"}, "ground_state": {"method": "r²SCAN+rVV10", "program": "our DFT code", "energy_above_hull_meV_per_atom": 38, "magnetic_order": "none"}, "notes_on_the_results": {"notes": ["Aligned by the mean electrostatic potential, HSE06's valence-band top lies 0.30 eV below r²SCAN+rVV10's, and its conduction-band bottom 0.28 eV above r²SCAN+rVV10's, whose gap is 1.49 eV with the supercell's settings. These values leave out spin–orbit coupling, which widens the ground state's gap by 0.03 eV. Unless it is said below, a deep level stays put while those edges move, so its depth changes by that edge's shift.", "It isn't clear whether one of its orbitals shifts with a band edge from r²SCAN to HSE06, which leaves its donor level (between 1.57 and 1.87 eV below the conduction-band bottom) and its level (+2/+1) unsettled.", "At a charge of +2, its 3 nearest Pt (at first 2.39 Å away) move by under 0.05 Å on average. At a charge of +1, with one unpaired electron and 55% of the atoms' spin on three S and two Pt, its 3 nearest Pt (at first 2.39 Å away) move by under 0.05 Å on average. At a charge of 0, its 3 nearest Pt (at first 2.39 Å away) move about 0.05 Å inwards. At a charge of −1, with one unpaired electron and 70% of the atoms' spin on one Pt and one S, its 3 nearest Pt (at first 2.39 Å away) move by under 0.05 Å on average. At a charge of −2, its 3 nearest Pt (at first 2.39 Å away) move about 0.05 Å inwards.", "At a charge of +1 the defect can capture an electron from the conduction-band bottom, which frees 1.57 eV. Its luminescence isn't settled, since its level (+1/0) turns on whether one of its orbitals moves with a band edge, which is in doubt, so these numbers are only for information. The atoms then move, by 1.0 amu^½ Å in mass-weighted distance, and give 0.05 eV to phonons, so the emission peaks at 1.52 eV. They relax too little within the cell for the phonons' energy to be told from noise, but by a classical estimate the band is 0.11 eV wide at half its height at 300 K. As it came, that energy is 35 meV, for a Huang–Rhys factor of 1.3, which is only for information. The two states' parabolas cross 12.8 eV up, which is the classical barrier to capture without light. Any error in HSE06's gap passes into these energies.", "The spin isn't settled, since with two unpaired electrons the charge of −2 lies only about 0.09 eV higher than with none. This method has missed carriers that trap themselves on low-spin Co in its oxides, so it may miss one on Pt here, and a level near a band edge may in truth be deeper. That near the conduction-band bottom, and at so high a charge, (−1/−2) may not lie in the gap at all, given the error of the correction for the cell's size.", "The energy at a charge of +2 turns on whether one of its orbitals shifts with a band edge from r²SCAN to HSE06, so neither that nor its levels are settled. Whether a charge more positive than +1 is stable isn't known, since that turns on an energy that this method can't give.", "These numbers aren't settled, and are only for information. With the Fermi level at the valence-band top, the formation energy came out at 1.40 eV at a charge of +2 and 1.42 eV at +1. Counted from the valence-band top, the runs put the level (+2/+1) at 0.02 eV and the level (+1/0) at 0.51 eV.", "At a charge of −3 and −4, where it isn't stable, the last carriers may be the band's own, which only so small a cell holds near the defect. The size correction reaches 3.2 eV, so the energy at a charge of −3 and −4 is less sure. The level (−1/−2) lies inside r²SCAN's own conduction band, and would leave the gap if it moved with that edge to HSE06's. Each charge's spin was chosen at a k-point that splits degenerate levels, and in PBEsol unless another came close there, so a higher one may be the true one.", "The remaining notes are on the crystal's structure and ground state.", "The crystal lies 38 meV per atom above another structure of this formula, a measured one (COD 1541044) in space group P-3m1."]}, "run_times": {"this_property": ["Our DFT code, r²SCAN single point, 2 runs (3 atoms): 3 s (196 k-points) and 5 s (578 k-points) on 4 vCPUs (AMD EPYC).", "Our DFT code, r²SCAN single point with band energies, 3 runs (3 atoms, 196 k-points): from 3 s (bands at 100 k-points) to 5 s (bands at 70 k-points) on 4 vCPUs (AMD EPYC), summing to 11 s.", "Our DFT code, HSE06 single point with band energies (3 atoms, 196 k-points, bands at 6 k-points): 31 s on 16 vCPUs (AMD EPYC).", "Our DFT code, r²SCAN single point with band energies (3 atoms, 256 k-points, bands at 4 k-points): 5 s on 4 vCPUs (AMD EPYC).", "Our DFT code, r²SCAN DFPT Γ-point phonons, permittivity and Born charges with their ground state (3 atoms, 256 k-points, further k-points of its own for the field's response): 29 s on 4 vCPUs (AMD EPYC).", "pydefect, finite-size charge corrections, 24 runs: 2 to 4 s each on 4 vCPUs, summing to 72 s.", "Its runs, timed or not, include those on the perfect crystal, and any on an element, but not those behind its hull of competing phases."]}}